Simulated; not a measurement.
{"formula": "SrNiBi2", "space_group": "C2/m", "property": "plasma frequency and Fermi velocity", "method": {"name": "r²SCAN+rVV10", "program": "The DFT code and BoltzTraP2 26.3.1", "known_error": "In our tests on 28 metals, its plasma frequencies missed the measured ones by 13% in the median and were mostly too high, most of all in the magnets Fe and FeSn, at 1.7 and 2.6 times the measured."}, "caution": "Some of these results are doubtful; see the notes after them.", "values": {"plasma_frequency_eV": null, "rms_fermi_velocity_1e5_m_per_s": null, "resistivity_times_mean_free_path_1e-16_ohm_m2": null}, "structure": {"cell": {"a": 6.463, "b": 6.493, "c": 10.767, "beta": 105.84}, "sites": [["Sr", "4i", 0.1187, 0, 0.7543], ["Ni", "4g", 0, 0.2046, 0], ["Bi", "4f", 0.25, 0.25, 0.5], ["Bi", "4i", 0.3408, 0, 0.1168]], "relaxed_in": "r²SCAN+rVV10", "starting_structure": "a calculated one from the Alexandria database"}, "ground_state": {"method": "r²SCAN+rVV10", "program": "dft", "energy_above_hull_meV_per_atom": 76, "magnetic_order": "none"}, "notes_on_the_results": {"notes": ["The sums over the Fermi surface are at 300 K, without spin–orbit coupling. The plasma frequency is Drude's, unscreened. All electrons are taken to have one mean free path λ, which isn't calculated. Correlations that make electrons heavier are left out. The figures below failed a check, so they are only a guide, and aren't given as values.", "The plasma frequency is 5.68 eV along a, 5.49 along b and 1.34 normal to the ab plane, with a root mean square of 4.63. The root-mean-square velocity is 6.37 × 10⁵ m/s. On their own k-mesh, these sums have 0.55 states per eV and atom at the Fermi level.", "The resistivity times λ is 12.7 × 10⁻¹⁶ Ω m² along a, 13.1 along b and 98.3 normal to the ab plane, with a harmonic mean of 18.1.", "These figures aren't settled: between the two densest k-meshes that were used, the lowest, the middle and the highest plasma frequency differ by 0.03, 0.34 and 0.38 eV, and their root mean square by 6%.", "A check of the slopes at some points suggests that the interpolation makes the plasma frequency about 3% too low.", "The remaining notes are on the crystal's structure and ground state.", "Spin–orbit coupling takes the ground state's density of states at the Fermi level from 0.59 to 0.72 per eV per atom."]}, "run_times": {"this_property": ["r²SCAN+rVV10 single point with band energies, 22 runs (8 atoms, 192 k-points): from 13 s (bands at 114 k-points) to 50 s (bands at 1,746 k-points) on 16 vCPUs (AMD EPYC), summing to 12 min.", "BoltzTraP2, band interpolation and Boltzmann transport, 4 runs (8 atoms, 5 bands): from 3 s (114 irreducible k-points) to 24 s (2,046 irreducible k-points) on 4 vCPUs (AMD EPYC), summing to 36 s.", "BoltzTraP2, band interpolation and Boltzmann transport, 2 runs (8 atoms, 5 bands): 3.3 min (5,341 irreducible k-points) and 18 min (15,718 irreducible k-points) on 32 vCPUs.", "Together these used 15 vCPU-hours."]}}